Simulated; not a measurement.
{"formula": "Cs2PoBr6", "space_group": "Fm-3m", "property": "Seebeck coefficient against doping and temperature", "of": {"carriers": "holes"}, "method": {"name": "Boltzmann equation at a constant relaxation time, on r²SCAN's bands with spin–orbit coupling and without rVV10", "program": "The DFT code and BoltzTraP2 26.3.1", "known_error": "In our only tests with gaps over 1 eV in r²SCAN, on three oxides and TiCoSb, whose gaps reach 2.2 eV, it fell short of all 14 measured coefficients, typically by a third."}, "notes": ["BoltzTraP2 interpolated the bands from 40 k-points that symmetry leaves distinct, and misses further points near the edges by about 2 meV.", "Each mass is that of one parabolic band with as many holes and the same conductivity or Seebeck coefficient.", "While one sign of carrier conducts, the coefficient depends on how the relaxation time changes with energy, and not on its length. The second set of values has scattering in proportion to the density of states, which in doped crystals missed measurements by more, nearly always falling short, and sometimes had the wrong sign.", "The highest power factor is sought among the dopings of 10¹⁷ to 10²¹ per cm³ that give the coefficient the carriers' own sign, and leave the Fermi level within 0.5 eV of the gap.", "Doping only moves the Fermi level in the static crystal's bands, which is crude at 10²¹ per cm³. Phonon drag and polarons are left out, and whether the crystal can be so doped or so heated isn't calculated.", "The remaining notes are on the crystal's structure and ground state.", "Nearly all the compounds of Po from which the hull is built are copies of like elements' compounds, so a missing competing phase is likelier than usual.", "Without spin–orbit coupling, the gap in r²SCAN+rVV10 of a compound of Pb, Bi or Po can be far wider than the real one, as it is in PbTe and Bi₂Te₃.", "With spin–orbit coupling a gap in r²SCAN+rVV10 is usually too narrow, so it needn't be nearer the real one than the gap without."], "structure": {"cell": {"a": 10.953}, "sites": [["Cs", "8c", 0.25, 0.25, 0.25], ["Po", "4a", 0, 0, 0], ["Br", "24e", 0.2526, 0, 0]], "relaxed_in": "r²SCAN+rVV10", "starting_structure": "a calculated one from the Materials Cloud three-dimensional crystals database, as copied in the data set Massive Atomic Diversity"}, "values": {"net_doping_per_cm3": [1e+18, 1e+19, 1e+20, 1e+21], "seebeck_coefficient_microvolt_per_K": {"300 K": [711, 512, 313, 109], "600 K": [748, 550, 351, 147], "900 K": [775, 576, 377, 177]}, "seebeck_coefficient_with_scattering_by_density_of_states_microvolt_per_K": {"300 K": [717, 518, 320, 116], "600 K": [750, 551, 352, 145], "900 K": [768, 569, 370, 166]}, "conductivity_over_relaxation_time_1e18_per_ohm_m_s": {"300 K": [0.011, 0.11, 1.1, 10], "600 K": [0.0094, 0.094, 0.94, 8.6], "900 K": [0.0078, 0.078, 0.78, 7.1]}, "fermi_level_below_the_valence_band_top_eV": {"300 K": [-0.16, -0.1, -0.04, 0.04], "600 K": [-0.36, -0.25, -0.12, 0.02], "900 K": [-0.58, -0.4, -0.22, -0.02]}, "conductivity_mass_in_electron_masses": {"300 K": [2.5, 2.5, 2.5, 2.7], "600 K": [3.0, 3.0, 3.0, 3.3], "900 K": [3.6, 3.6, 3.6, 4.0]}, "seebeck_mass_in_electron_masses": {"300 K": [5.4, 5.4, 5.2, 4.0], "600 K": [3.6, 3.6, 3.5, 3.0], "900 K": [2.9, 2.9, 2.9, 2.6]}, "highest_power_factor_over_relaxation_time_1e10_W_per_m_K2_s": {"300 K": 16, "600 K": 20, "900 K": 22}, "doping_at_that_power_factor_per_cm3": {"300 K": 4e+20, "600 K": 6e+20, "900 K": 8e+20}, "seebeck_coefficient_at_that_power_factor_microvolt_per_K": {"300 K": 185, "600 K": 192, "900 K": 194}, "gap_of_these_bands_eV": 1.99}, "ground_state": {"method": "r²SCAN+rVV10", "program": "dft", "energy_above_hull_meV_per_atom": 0, "magnetic_order": "none"}, "notes_on_the_results": {"notes": ["The bands have a gap of 1.99 eV, against a gap of 2.77 eV without spin–orbit coupling.", "Within 0.3 eV of their top, the valence bands have maxima at X (one valley), at Γ (one valley, shared by 2 bands, 0.13 eV lower) and at X (3 valleys, 0.26 eV lower). Valleys with a barrier of under 15 meV between them count as one."]}, "run_times": {"this_property": ["r²SCAN single point, 2 runs (9 atoms): 5 s (3×3×3 k-mesh) and 5 s (5×5×5 k-mesh) on 4 vCPUs (AMD EPYC).", "r²SCAN single point with band energies, 2 runs (9 atoms, 3×3×3 k-mesh): 6 s (bands at 13 k-points) and 7 s (bands at 22 k-points) on 4 vCPUs (AMD EPYC).", "r²SCAN+SOC single point with band energies, 2 runs (9 atoms, 3×3×3 k-mesh): 13 s (bands at 10 k-points) and 38 s (bands at 66 k-points) on 16 vCPUs (AMD EPYC).", "BoltzTraP2, band interpolation and Boltzmann transport (9 atoms, 12 bands, 40 irreducible k-points): 4 s on 4 vCPUs (Intel Xeon).", "BoltzTraP2, band interpolation and search for valleys (9 atoms, 12 bands, 40 irreducible k-points): 2 s on 4 vCPUs (Intel Xeon).", "Together these used 16 vCPU-minutes."]}}